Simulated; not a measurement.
{"material": "amorphous Be₀.₇Mg₀.₃O₁ on GaN", "family": "amorphous insulators on GaN and silicon carbide", "design": {"channel": "GaN", "host": "Be", "guest": "Mg", "share": 0.3, "nitrogen": 0}, "what": "one cell of amorphous Be₀.₇Mg₀.₃O₁", "formula": "Be51Mg22O73", "method": "Quenched from the melt with the learned potential PET-MAD, which also gave the vibrations, and relaxed with its cell in r²SCAN (our DFT code). The gap with vibrations is from one snapshot, so its difference from the gap at rest is noisy. A gap is at Γ. It passes over one filled level for every 20 anions, and up to as many empty ones that are spread over fewer than ten atoms. The optical permittivity is from r²SCAN in VASP.", "check_against_measurements": {"summary": "Barriers for holes were compared with 18 photoemission values from three groups, mostly of simple oxides on GaN. A change of insulator within one group's values was 0.63 eV off, against 1.03 eV for predicting no change, but among the metal oxides alone it was hardly better than predicting no change. Barriers for electrons failed the same check (1.6 eV off, no better than no change), and oxynitrides, the interface's own dipole and the other properties are unchecked.", "properties": {"barrier for holes": {"bar": "missed, with an error in a change of 0.63 eV, where 0.5 was allowed and predicting no change gives 1.03", "least_change_taken_as_resolved": "0.65 eV"}}, "failed": {"barrier for electrons": "an error in a change of 1.63 eV, against a bar of 0.50 and 1.60 for predicting no change"}}, "known_limit": "Against 12 measured cases on GaN and SiC, ten of this method's conduction edges were within about 0.8 eV, as often high as low. MgO's was about 3 eV too low, and that of an oxide of Al and Ti 1.5 eV too high. So a change in the barrier for electrons between insulators was no better than predicting none.", "caveats": ["By our own rule, a cell is partly crystallised if its cations' strongest Bragg peak is over half a perfect crystal's. Glassy ones have 0.15 to 0.4 of it, and some lie between.", "The hybrid's gaps of these glasses can miss those of real films by about 2 eV either way. Silica's is 9.9 eV against a measured 8.9 (Afanas'ev and Stesmans, 2000), and MgO's barriers on GaN are 2.3 eV for holes and 0.1 for electrons, against a measured 1.2 and 2.8 (Supardan and colleagues, 2019)."], "quench_ps": 14.1, "partly_crystallised": false, "density_g_cm3": 2.468, "optical_permittivity_zz": 2.611, "gap_ev": {"r2scan": 4.434, "hse06": 5.512, "dielectric_dependent_pbe0": 7.533, "dielectric_dependent_pbe0_with_vibrations": 7.285}, "cations": {"Be": {"anions_around": 3.529, "median_bond_angstrom": 1.599}, "Mg": {"anions_around": 4.727, "median_bond_angstrom": 2.029}}, "largest_force_left_ev_angstrom": 0.022, "structure_from_learned_potential": {"lattice_angstrom": [[11.36, 0.0, 0.0], [0.0, 11.36, 0.0], [0.0, 0.0, 11.36]], "sites_fractional": [["Mg", 0.6355, 0.9527, 0.4713], ["O", 0.3471, 0.7554, 0.3043], ["Mg", 0.0876, 0.2112, 0.4805], ["Be", 0.0744, 0.4391, 0.7812], ["Be", 0.6854, 0.0225, 0.936], ["O", 0.188, 0.6642, 0.9083], ["Be", 0.0194, 0.3744, 0.3234], ["O", 0.5604, 0.9146, 0.618], ["O", 0.0072, 0.9472, 0.7281], ["O", 0.3117, 0.3882, 0.1962], ["Be", 0.2701, 0.342, 0.8724], ["O", 0.5225, 0.0795, 0.4366], ["O", 0.3621, 0.8028, 0.5917], ["O", 0.6367, 0.2253, 0.6829], ["O", 0.5656, 0.5005, 0.1085], ["O", 0.4513, 0.9491, 0.8006], ["Be", 0.6376, 0.4552, 0.0005], ["Be", 0.5062, 0.6277, 0.0743], ["O", 0.1642, 0.3359, 0.7894], ["Be", 0.2968, 0.8761, 0.2596], ["O", 0.8271, 0.1079, 0.2461], ["Be", 0.1033, 0.1747, 0.1768], ["O", 0.999, 0.6947, 0.2708], ["O", 0.6934, 0.0021, 0.7954], ["Be", 0.5368, 0.2757, 0.5972], ["O", 0.2048, 0.8796, 0.1678], ["Be", 0.5998, 0.3854, 0.3908], ["Mg", 0.2852, 0.1671, 0.7073], ["O", 0.3633, 0.6246, 0.081], ["Be", 0.9445, 0.791, 0.19], ["O", 0.8987, 0.6148, 0.4861], ["Be", 0.8047, 0.6061, 0.0615], ["Be", 0.3616, 0.9491, 0.9003], ["Be", 0.5054, 0.7271, 0.8577], ["Mg", 0.8403, 0.386, 0.1307], ["O", 0.9096, 0.1858, 0.4579], ["Mg", 0.2122, 0.0122, 0.0623], ["O", 0.3419, 0.2194, 0.8718], ["Be", 0.4181, 0.9236, 0.665], ["O", 0.3065, 0.0057, 0.6303], ["Be", 0.7869, 0.5539, 0.5409], ["O", 0.5896, 0.1309, 0.9502], ["Mg", 0.3826, 0.4251, 0.5731], ["Be", 0.5094, 0.9973, 0.3115], ["O", 0.0512, 0.1006, 0.071], ["Be", 0.0616, 0.067, 0.7281], ["Be", 0.0476, 0.5834, 0.2022], ["Be", 0.586, 0.914, 0.7602], ["O", 0.3017, 0.4482, 0.9432], ["O", 0.3661, 0.99, 0.2988], ["O", 0.1822, 0.7867, 0.7085], ["O", 0.745, 0.6353, 0.1887], ["O", 0.0165, 0.1439, 0.8366], ["O", 0.576, 0.8748, 0.322], ["O", 0.6496, 0.9057, 0.0184], ["O", 0.8094, 0.4173, 0.5481], ["Be", 0.5003, 0.7584, 0.3336], ["Mg", 0.3289, 0.6793, 0.4651], ["Be", 0.0729, 0.6278, 0.8307], ["O", 0.0, 0.0092, 0.3366], ["O", 0.0239, 0.5049, 0.8954], ["Be", 0.2528, 0.7698, 0.8409], ["O", 0.6722, 0.6109, 0.567], ["O", 0.7084, 0.2513, 0.1072], ["Be", 0.3358, 0.7041, 0.6853], ["Be", 0.2052, 0.4688, 0.186], ["Mg", 0.8131, 0.2853, 0.652], ["Be", 0.2308, 0.8732, 0.5992], ["Be", 0.8594, 0.9716, 0.3306], ["Be", 0.3879, 0.6839, 0.1975], ["Mg", 0.9785, 0.4772, 0.5721], ["Mg", 0.8714, 0.022, 0.8031], ["O", 0.6346, 0.5099, 0.3478], ["O", 0.394, 0.228, 0.3168], ["O", 0.8236, 0.1118, 0.6546], ["O", 0.2403, 0.8878, 0.9181], ["Be", 0.9193, 0.7636, 0.9517], ["O", 0.1583, 0.6083, 0.4803], ["Mg", 0.8068, 0.3155, 0.4061], ["Be", 0.1143, 0.9827, 0.4069], ["O", 0.1098, 0.4807, 0.2813], ["O", 0.8, 0.9771, 0.4555], ["O", 0.9417, 0.5477, 0.1087], ["Be", 0.5868, 0.2479, 0.0271], ["Be", 0.0573, 0.8275, 0.7557], ["O", 0.3824, 0.7195, 0.8093], ["Be", 0.6989, 0.1704, 0.228], ["Be", 0.2634, 0.5734, 0.9876], ["O", 0.1547, 0.5576, 0.0943], ["O", 0.7677, 0.4823, 0.995], ["O", 0.1446, 0.8721, 0.4814], ["O", 0.7953, 0.7199, 0.9769], ["O", 0.8227, 0.067, 0.9745], ["O", 0.8425, 0.8737, 0.2298], ["O", 0.6158, 0.7799, 0.7929], ["O", 0.9078, 0.2773, 0.0003], ["Mg", 0.9093, 0.9949, 0.1154], ["Be", 0.1644, 0.478, 0.4182], ["O", 0.9853, 0.8218, 0.06], ["O", 0.9517, 0.3534, 0.7359], ["Be", 0.3391, 0.3551, 0.3293], ["O", 0.6501, 0.267, 0.3399], ["O", 0.8855, 0.4126, 0.2948], ["Be", 0.8503, 0.0802, 0.523], ["Be", 0.5992, 0.5887, 0.456], ["O", 0.5611, 0.6909, 0.9732], ["O", 0.3213, 0.5798, 0.6274], ["Be", 0.6955, 0.1026, 0.7024], ["Be", 0.3503, 0.2476, 0.1793], ["Mg", 0.8822, 0.4101, 0.8897], ["Mg", 0.5745, 0.7397, 0.6181], ["Be", 0.6228, 0.5718, 0.2195], ["Mg", 0.533, 0.0207, 0.0774], ["O", 0.2964, 0.4307, 0.4264], ["Be", 0.0588, 0.2521, 0.7514], ["Be", 0.8014, 0.1927, 0.0258], ["O", 0.4144, 0.2718, 0.6576], ["Mg", 0.6851, 0.809, 0.1774], ["Be", 0.9437, 0.1413, 0.3207], ["Be", 0.0422, 0.5303, 0.023], ["Be", 0.6696, 0.7726, 0.9381], ["Mg", 0.3581, 0.0458, 0.4753], ["O", 0.0681, 0.3814, 0.4635], ["O", 0.0374, 0.2402, 0.2736], ["O", 0.5044, 0.6822, 0.4498], ["Mg", 0.5159, 0.2458, 0.8146], ["O", 0.3772, 0.0313, 0.0102], ["Be", 0.9906, 0.1686, 0.9675], ["O", 0.9895, 0.7411, 0.8362], ["O", 0.5778, 0.0899, 0.2273], ["O", 0.5373, 0.3765, 0.5076], ["Mg", 0.8539, 0.5852, 0.3153], ["Mg", 0.0396, 0.7278, 0.4415], ["O", 0.1132, 0.1649, 0.6485], ["O", 0.2396, 0.158, 0.1733], ["Be", 0.393, 0.1621, 0.9825], ["O", 0.5712, 0.3589, 0.9346], ["Be", 0.5335, 0.1791, 0.3385], ["Be", 0.185, 0.5879, 0.6134], ["O", 0.4459, 0.2424, 0.0814], ["O", 0.2028, 0.0963, 0.4082], ["Be", 0.2861, 0.1099, 0.2956], ["Mg", 0.1563, 0.7817, 0.0382], ["O", 0.0865, 0.5504, 0.6977], ["O", 0.5271, 0.685, 0.2108], ["Mg", 0.4253, 0.4153, 0.0526]]}, "structure_after_r2scan": {"lattice_angstrom": [[11.319, 0.131, -0.136], [0.131, 11.2, -0.272], [-0.136, -0.272, 11.486]], "sites_fractional": [["Mg", 0.633, 0.9682, 0.4773], ["O", 0.3445, 0.7546, 0.3107], ["Mg", 0.0813, 0.2131, 0.4904], ["Be", 0.068, 0.4242, 0.7811], ["Be", 0.6835, 0.0198, 0.9335], ["O", 0.1875, 0.6558, 0.917], ["Be", 0.0229, 0.3751, 0.3233], ["O", 0.5598, 0.918, 0.6166], ["O", 0.0065, 0.927, 0.7172], ["O", 0.3169, 0.3909, 0.1972], ["Be", 0.2714, 0.3333, 0.8733], ["O", 0.5409, 0.1268, 0.4684], ["O", 0.3551, 0.8059, 0.5929], ["O", 0.6319, 0.224, 0.6792], ["O", 0.5655, 0.5011, 0.1105], ["O", 0.4413, 0.9561, 0.7907], ["Be", 0.6359, 0.4549, 0.0018], ["Be", 0.5055, 0.63, 0.074], ["O", 0.1632, 0.3177, 0.7919], ["Be", 0.296, 0.8782, 0.2691], ["O", 0.8251, 0.1072, 0.2432], ["Be", 0.1015, 0.1719, 0.1759], ["O", 0.9981, 0.6971, 0.2751], ["O", 0.6917, 0.0039, 0.7928], ["Be", 0.5367, 0.2467, 0.5662], ["O", 0.214, 0.884, 0.1668], ["Be", 0.6002, 0.39, 0.3905], ["Mg", 0.2764, 0.1712, 0.7053], ["O", 0.3637, 0.6263, 0.082], ["Be", 0.9431, 0.7884, 0.1912], ["O", 0.8952, 0.6318, 0.4878], ["Be", 0.8046, 0.6027, 0.0629], ["Be", 0.3557, 0.9438, 0.8909], ["Be", 0.5047, 0.724, 0.8583], ["Mg", 0.8439, 0.3866, 0.1349], ["O", 0.9054, 0.1916, 0.4597], ["Mg", 0.2183, 0.0119, 0.0592], ["O", 0.3571, 0.2178, 0.8598], ["Be", 0.4179, 0.9322, 0.6544], ["O", 0.3141, 0.0179, 0.6058], ["Be", 0.7925, 0.5653, 0.547], ["O", 0.5789, 0.1273, 0.9477], ["Mg", 0.3879, 0.4265, 0.5705], ["Be", 0.5044, 0.9885, 0.2991], ["O", 0.052, 0.0914, 0.0707], ["Be", 0.0589, 0.0484, 0.7237], ["Be", 0.0454, 0.5821, 0.2064], ["Be", 0.5796, 0.918, 0.7599], ["O", 0.2987, 0.4401, 0.9492], ["O", 0.3689, 0.9958, 0.3054], ["O", 0.1775, 0.7433, 0.7125], ["O", 0.745, 0.634, 0.1902], ["O", 0.0176, 0.125, 0.8385], ["O", 0.5717, 0.8771, 0.335], ["O", 0.6484, 0.9063, 0.0175], ["O", 0.8251, 0.4284, 0.554], ["Be", 0.4952, 0.7596, 0.3427], ["Mg", 0.3267, 0.6605, 0.4673], ["Be", 0.0727, 0.6162, 0.8352], ["O", 0.9989, 0.0119, 0.3327], ["O", 0.0241, 0.4968, 0.8998], ["Be", 0.2499, 0.7541, 0.8473], ["O", 0.6729, 0.6154, 0.5708], ["O", 0.7063, 0.2467, 0.1064], ["Be", 0.3258, 0.7126, 0.6868], ["Be", 0.2061, 0.4692, 0.1906], ["Mg", 0.8138, 0.2887, 0.6468], ["Be", 0.2553, 0.8995, 0.555], ["Be", 0.8555, 0.9755, 0.3254], ["Be", 0.3875, 0.6879, 0.1995], ["Mg", 0.9928, 0.4995, 0.5586], ["Mg", 0.8707, 0.0099, 0.7968], ["O", 0.6367, 0.5132, 0.3486], ["O", 0.3957, 0.2338, 0.3227], ["O", 0.8234, 0.108, 0.6523], ["O", 0.2335, 0.8836, 0.9135], ["Be", 0.9188, 0.756, 0.954], ["O", 0.1444, 0.6102, 0.4954], ["Mg", 0.8102, 0.3296, 0.4074], ["Be", 0.1178, 0.9928, 0.3968], ["O", 0.1111, 0.4807, 0.2837], ["O", 0.7982, 0.9804, 0.4482], ["O", 0.9427, 0.5432, 0.1099], ["Be", 0.5864, 0.248, 0.0261], ["Be", 0.0569, 0.8077, 0.7538], ["O", 0.3809, 0.7212, 0.8115], ["Be", 0.6998, 0.1738, 0.2284], ["Be", 0.2612, 0.5678, 0.9955], ["O", 0.1556, 0.5569, 0.1013], ["O", 0.766, 0.4769, 0.9978], ["O", 0.1531, 0.8806, 0.4639], ["O", 0.7949, 0.7149, 0.9795], ["O", 0.8212, 0.0602, 0.9731], ["O", 0.8385, 0.8729, 0.226], ["O", 0.6093, 0.7829, 0.797], ["O", 0.9091, 0.2698, 0.0049], ["Mg", 0.9091, 0.9885, 0.1134], ["Be", 0.167, 0.4842, 0.4214], ["O", 0.986, 0.8152, 0.0648], ["O", 0.9479, 0.3359, 0.7484], ["Be", 0.3464, 0.3676, 0.3283], ["O", 0.6554, 0.2733, 0.333], ["O", 0.888, 0.4213, 0.2992], ["Be", 0.851, 0.0825, 0.5201], ["Be", 0.6013, 0.5913, 0.459], ["O", 0.5615, 0.6868, 0.9733], ["O", 0.3229, 0.5808, 0.6295], ["Be", 0.6966, 0.1027, 0.7004], ["Be", 0.3517, 0.2463, 0.1787], ["Mg", 0.8829, 0.4015, 0.8963], ["Mg", 0.5662, 0.7418, 0.619], ["Be", 0.6233, 0.5736, 0.2217], ["Mg", 0.5325, 0.0242, 0.078], ["O", 0.3074, 0.4587, 0.4197], ["Be", 0.0517, 0.2348, 0.7581], ["Be", 0.8037, 0.188, 0.0288], ["O", 0.3961, 0.2554, 0.6168], ["Mg", 0.6819, 0.8069, 0.1794], ["Be", 0.9414, 0.144, 0.3176], ["Be", 0.0439, 0.5267, 0.0262], ["Be", 0.6681, 0.7717, 0.9406], ["Mg", 0.3668, 0.1208, 0.487], ["O", 0.0786, 0.3815, 0.461], ["O", 0.0292, 0.2405, 0.2674], ["O", 0.5011, 0.6817, 0.4523], ["Mg", 0.5218, 0.246, 0.8073], ["O", 0.378, 0.0285, 0.0021], ["Be", 0.9908, 0.1564, 0.9679], ["O", 0.987, 0.7335, 0.8395], ["O", 0.5756, 0.0856, 0.2379], ["O", 0.5427, 0.375, 0.5056], ["Mg", 0.8523, 0.5954, 0.321], ["Mg", 0.039, 0.7399, 0.4441], ["O", 0.1025, 0.1485, 0.6486], ["O", 0.2399, 0.1594, 0.175], ["Be", 0.4145, 0.1546, 0.9673], ["O", 0.5688, 0.356, 0.9365], ["Be", 0.5417, 0.1866, 0.3451], ["Be", 0.1803, 0.6073, 0.6364], ["O", 0.4478, 0.2379, 0.0826], ["O", 0.2011, 0.1101, 0.4054], ["Be", 0.2843, 0.1126, 0.2965], ["Mg", 0.1569, 0.7817, 0.0409], ["O", 0.0858, 0.5355, 0.7048], ["O", 0.5279, 0.6925, 0.2125], ["Mg", 0.4254, 0.4127, 0.0569]]}, "run_times": ["r²SCAN and HSE06 on the channel's crystal in our DFT code (4 atoms): 11 s on 16 vCPUs (Intel Xeon).", "melt, quench and vibrations of the glass with PET-MAD, 6 runs (146 atoms): 2,640 to 3,391 s each on 4 vCPUs (AMD EPYC).", "r²SCAN relaxation of the glass in our DFT code, 6 runs (146 atoms): 229 to 534 s each on 16 vCPUs (AMD EPYC, Intel Xeon).", "levels of the glass in our DFT code, once with HSE06 and twice with dielectric-dependent PBE0, 6 runs (146 atoms): 226 to 505 s each on 16 vCPUs (AMD EPYC, Intel Xeon).", "melt and quench of the insulator on the channel with PET-MAD, 10 runs (331 atoms): 996 to 1,962 s each on 16 vCPUs (AMD EPYC, Intel Xeon).", "r²SCAN relaxation of the stack in our DFT code, 10 runs (421 atoms): 362 to 646 s each on 16 vCPUs (AMD EPYC, Intel Xeon)."]}